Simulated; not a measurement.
{"formula": "AgAu15In4", "space_group": "P4/mmm", "property": "plasma frequency and Fermi velocity", "method": {"name": "r²SCAN", "program": "The DFT code and BoltzTraP2 26.3.1", "known_error": "In our tests on 28 metals, its plasma frequencies missed the measured ones by 13% in the median and were mostly too high, most of all in the magnets Fe and FeSn, at 1.7 and 2.6 times the measured."}, "notes": ["BoltzTraP2 interpolated the bands from 14309 irreducible k-points. The sums over the Fermi surface are at 300 K, without spin–orbit coupling. The plasma frequency is Drude's, unscreened. All electrons are taken to have one mean free path λ, which isn't calculated. Correlations that make electrons heavier are left out."], "structure": {"cell": {"a": 4.173, "c": 20.909}, "sites": [["Ag", "1a", 0, 0, 0], ["Au", "1c", 0.5, 0.5, 0], ["Au", "2e", 0, 0.5, 0.5], ["Au", "2h", 0.5, 0.5, 0.1981], ["Au", "2h", 0.5, 0.5, 0.3983], ["Au", "4i", 0, 0.5, 0.0973], ["Au", "4i", 0, 0.5, 0.2979], ["In", "2g", 0, 0, 0.196], ["In", "2g", 0, 0, 0.3992]], "relaxed_in": "r²SCAN", "starting_structure": "a calculated one from the Alexandria database"}, "values": {"plasma_frequency_eV": 7.43, "rms_fermi_velocity_1e5_m_per_s": 11.2, "resistivity_times_mean_free_path_1e-16_ohm_m2": 10.3, "lowest_plasma_frequency_eV": 7.01, "highest_plasma_frequency_eV": 7.63, "resistivity_times_mean_free_path_along_best_axis_1e-16_ohm_m2": 9.74, "resistivity_times_mean_free_path_along_worst_axis_1e-16_ohm_m2": 11.8}, "ground_state": {"method": "r²SCAN", "program": "dft", "energy_above_hull_meV_per_atom": 20, "magnetic_order": "none"}, "notes_on_the_results": {"notes": ["The plasma frequency is 7.63 eV in the ab plane and 7.01 along c, with a root mean square of 7.43. On their own k-mesh, these sums have 0.30 states per eV and atom at the Fermi level.", "The resistivity times λ is 9.74 × 10⁻¹⁶ Ω m² in the ab plane and 11.8 along c, with a harmonic mean of 10.3."]}, "run_times": {"this_property": ["r²SCAN single point with band energies, 61 runs (20 atoms, 128 k-points): from 21 s (bands at 40 k-points) to 2.4 min (bands at 511 k-points) on 16 vCPUs, summing to 78 min.", "BoltzTraP2, band interpolation and Boltzmann transport, 6 runs (20 atoms, 11 bands): from 9 s (77 irreducible k-points) to 60 s (2,640 irreducible k-points) on 4 vCPUs (AMD EPYC), summing to 2.1 min.", "BoltzTraP2, band interpolation and Boltzmann transport, 2 runs (20 atoms, 11 bands): 6.4 min (7,095 irreducible k-points) and 19 min (14,309 irreducible k-points) on 32 vCPUs.", "Together these used 35 vCPU-hours."]}}